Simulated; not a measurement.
{"formula": "Sr3BiN", "space_group": "Pm-3m", "property": "point defect", "of": {"defect": "interstitial Bi"}, "method": {"name": "HSE06 supercell at one k-point, with the atoms held where r²SCAN+rVV10 left them after a search in PBEsol, and corrected for its size", "program": "VASP 6.6.1, with our DFT code for the band gap and the permittivities, our DFT code for the step to the valence-band top, and pydefect 0.10.1 for the correction", "known_error": "This sort of defect wasn't checked systematically, but donors' levels deeper than 0.1 eV were 0.3 eV from measured ones on average, and anion vacancies' 0.5 eV. Any check of this hybrid's levels against measurement, here or in the notes, used r²SCAN's step from the supercell's highest filled level to the valence-band top. None was repeated with the hybrid's own step, which is used here. That step is calculated in our DFT code, and is taken to be the same in VASP."}, "notes": ["Charges from +1 to −3 were calculated, in a supercell of 50 atoms whose images lie 11.6 Å apart. There, at one mean-value k-point, away from Γ, VASP relaxed 23 defect structures with PBEsol, and then, with r²SCAN+rVV10, the best at each charge that the defect held. A relaxation stops, often at its first step in the second functional, once it is predicted to gain under 4 meV more in the first or 8 meV in the second, and that gain is counted. One that runs out of steps may have up to 50 meV left. The size correction (after Kumagai and Oba) uses a static permittivity of 28.", "Only its likeliest places were calculated, so a lower one may have been missed. Only the nearest neighbours are listed, so longer bonds may be left out.", "The remaining notes are on the crystal's structure and ground state.", "The ground state's two gaps alone don't show whether spin–orbit coupling has inverted the bands.", "Without spin–orbit coupling, the gap in r²SCAN+rVV10 of a compound of Pb, Bi or Po can be far wider than the real one, as it is in PbTe and Bi₂Te₃.", "With spin–orbit coupling a gap in r²SCAN+rVV10 is usually too narrow, unless the bands are inverted, so it needn't be nearer the real one than the gap without."], "caution": "The crystal's structure or ground state is in some doubt; see the notes after the results.", "structure": {"cell": {"a": 5.199}, "sites": [["Sr", "3c", 0, 0.5, 0.5], ["Bi", "1a", 0, 0, 0], ["N", "1b", 0.5, 0.5, 0.5]], "relaxed_in": "r²SCAN+rVV10", "starting_structure": "a calculated one from the Materials Project"}, "values": {"host_band_gap_eV": 0.92, "stable_charges": [1, -1], "transition_levels": [{"charges": "+1/-1", "above_valence_band_eV": 0.16, "below_conduction_band_eV": 0.76}]}, "ground_state": {"method": "r²SCAN+rVV10", "program": "our DFT code", "energy_above_hull_meV_per_atom": 0, "magnetic_order": "none"}, "notes_on_the_results": {"notes": ["VASP then ran HSE06 on four of the defect's structures and on the perfect cell, with the atoms held. Those are the states that were stable in r²SCAN or might become so, and the hybrid hasn't tested any other charge. The valence-band top is the perfect cell's highest level, moved by HSE06's own step from its k-point to the true top, and the gap of 0.9 eV is HSE06's by our DFT code. These values leave out spin–orbit coupling, which narrows the ground state's gap by 0.21 eV. The step from the perfect cell's highest filled level to the valence-band top is 0.41 eV, by two HSE06 runs in our DFT code on r²SCAN+rVV10's structures: the perfect supercell at its one k-point, and the crystal's own cell on a k-mesh. Having only one k-point shifts that level, usually downwards through the exact exchange, and counting the step from it cancels that error.", "As the Fermi level rises through the gap, the defect's charge goes from +1 to −1. (+1/−1) lies 0.16 eV above the valence-band top and 0.76 eV below the conduction-band bottom. It takes more than one electron at once (negative U), and there the charge 0 lies 0.11 eV higher.", "At a charge of −1, it has 1 Bi at 2.80 Å and 4 Sr at 3.14 Å, and one Bi atom has moved 1.4 Å away from it. At a charge of +1, it has 1 N at 2.32 Å and 2 Bi at 3.17 Å, and 2 Sr atoms have moved 0.9 Å away from it.", "At a charge of −1, besides the usual starting structures, one of the structures began with this Bi in the void that it takes at a charge of +1. No such starting structure gave a lower state that holds its charge.", "The remaining notes are on the crystal's structure and ground state.", "Learned potentials relaxed some other structures of this formula and put them higher, and DFT didn't calculate them, so one may still be lower."]}, "run_times": {"this_property": ["Our DFT code, r²SCAN single point, 2 runs (5 atoms): 5 s (54 k-points) and 6 s (256 k-points) on 4 vCPUs (AMD EPYC).", "Our DFT code, r²SCAN single point with band energies, 3 runs (5 atoms): from 5 s (256 k-points, bands at 2 k-points) to 10 s (256 k-points, bands at 44 k-points) on 4 vCPUs (AMD EPYC), summing to 21 s.", "Our DFT code, HSE06 single point (5 atoms, 108 k-points): 14 s on 16 vCPUs (AMD EPYC).", "Our DFT code, r²SCAN DFPT Γ-point phonons, permittivity and Born charges with their ground state (5 atoms, 256 k-points, 2,048-point k-mesh for the density and further k-points of its own for the field's response): 26 s on 16 vCPUs (AMD EPYC).", "pydefect, finite-size charge corrections, 29 runs: 2 to 3 s each on 4 vCPUs (AMD EPYC), summing to 73 s.", "Our DFT code, HSE06 single point of the perfect supercell for the step to the valence-band top (50 atoms, 1 k-point): 59 s on 16 vCPUs (Intel Xeon).", "Our DFT code, HSE06 single point with band edges for the step to the valence-band top (5 atoms, 125 k-points): 19 s on 16 vCPUs (Intel Xeon).", "Its runs, timed or not, include those on the perfect crystal, and the semilocal search for the defect's structures."]}}